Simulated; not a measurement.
{"material": "amorphous C at 3.079 g/cm³", "nominal_atomic_percent": {"C": 100.0}, "how_its_cells_were_made": "Learned potentials (NEPs) cooled 6 melts of about 100 atoms (starting temperature 5400 to 6000 K) at 200 to 820 K/ps, at the stated density. Of several coolings of each, the amorphous one of lowest energy was annealed by the learned potential PET-MAD. The amorphous ones were 4 from NEP89. VASP, in r²SCAN+rVV10 without spin, then relaxed each glass's atoms at 0 K. Springs hindered gas molecules from forming while it was hot. The density is an input. So fast a quench leaves far more dangling bonds than a real film has, and the composition may really crystallise or unmix.", "cell": "Number 4 of 4. One cell's values scatter about the glass's.", "atoms_in_the_cell": {"C": 100}, "structure": {"method": "A learned potential's quench, last relaxed in r²SCAN+rVV10 by our DFT code.", "cubic_cell_side_angstrom": 8.652, "positions_angstrom": {"C": [[2.42, 7.14, 5.76], [1.61, 6.12, 6.62], [4.96, 6.66, 1.66], [6.39, 0.09, 4.09], [1.9, 3.38, 6.73], [4.66, 4.4, 5.65], [7.91, 7.07, 5.76], [4.86, 2.71, 1.66], [1.96, 4.42, 1.55], [0.98, 6.35, 2.39], [7.2, 4.44, 4.69], [7.11, 4.96, 3.23], [7.05, 2.39, 3.25], [5.42, 7.94, 1.18], [5.16, 1.53, 0.79], [1.73, 0.85, 6.72], [3.45, 4.87, 1.77], [7.27, 7.65, 7.89], [3.64, 0.0, 3.75], [2.43, 0.35, 8.08], [7.23, 6.18, 8.05], [4.06, 0.77, 2.72], [3.54, 8.16, 7.97], [4.17, 5.51, 7.85], [6.12, 3.8, 7.98], [2.03, 2.2, 5.85], [4.71, 0.38, 1.52], [1.81, 0.54, 0.71], [7.82, 8.09, 1.49], [8.63, 5.15, 4.88], [6.26, 6.62, 5.43], [3.17, 3.15, 0.12], [3.78, 2.84, 4.01], [0.21, 0.8, 6.99], [1.98, 6.09, 8.1], [1.34, 0.58, 4.41], [8.4, 6.61, 4.34], [8.42, 2.84, 2.77], [6.96, 3.33, 0.61], [6.77, 4.9, 7.14], [6.52, 1.11, 0.25], [3.34, 7.21, 3.45], [3.58, 0.56, 5.12], [5.61, 2.57, 7.03], [6.34, 2.13, 5.65], [6.16, 3.2, 2.04], [8.29, 4.28, 2.32], [4.18, 3.83, 0.9], [0.78, 2.95, 3.88], [3.49, 2.1, 5.3], [5.04, 7.3, 5.94], [1.35, 1.85, 1.15], [4.48, 5.01, 3.1], [2.42, 4.96, 4.62], [5.82, 5.48, 1.23], [7.67, 2.04, 0.33], [3.88, 4.31, 4.27], [1.45, 5.14, 0.23], [0.15, 5.85, 6.24], [4.74, 6.55, 3.19], [2.35, 4.86, 6.13], [0.27, 4.43, 8.38], [2.31, 6.58, 4.37], [8.02, 8.22, 6.85], [3.18, 3.15, 7.45], [5.87, 4.6, 2.49], [0.01, 1.8, 1.69], [7.25, 5.78, 0.83], [7.34, 6.45, 3.28], [7.17, 0.87, 3.25], [6.12, 7.12, 3.92], [0.66, 3.19, 7.6], [4.65, 0.22, 7.35], [4.88, 0.09, 5.92], [0.97, 4.88, 2.6], [8.33, 0.47, 2.41], [4.3, 3.01, 6.41], [2.5, 7.08, 2.06], [8.17, 5.24, 7.37], [3.52, 6.34, 1.24], [8.01, 6.73, 1.85], [8.56, 2.02, 7.73], [3.8, 5.28, 6.46], [5.98, 0.77, 5.26], [7.92, 4.41, 0.88], [1.13, 4.41, 4.05], [0.97, 7.06, 3.67], [6.75, 8.33, 0.5], [6.88, 2.94, 4.66], [1.9, 8.39, 1.84], [5.36, 1.37, 7.95], [2.19, 8.64, 5.58], [3.85, 6.68, 6.04], [0.99, 8.55, 3.15], [6.18, 5.07, 5.69], [5.09, 4.67, 0.06], [2.05, 3.0, 1.0], [1.21, 1.94, 4.66], [4.12, 2.2, 2.88], [3.36, 6.57, 8.45]]}}, "density": {"method": "It's an input.", "g_per_cm3": 3.08}, "pressure": {"method": "The static pressure at that density, in r²SCAN+rVV10 by our DFT code.", "known_error": "It was within 1.5 GPa of VASP's in 19 films. It depends on the quench, and isn't a prediction of a deposited film's stress.", "gpa": 4.1}, "thermal_conductivity": {"method": "Calculated by the harmonic theory of Allen and Feldman, in r²SCAN+rVV10 without spin, by our plane-wave PAW DFT code. That relaxed the cell's atoms again at its volume, to 0.003 eV/Å, and found its force constants by perturbation theory, at 500 eV and the k-point (¼, ¼, ¼). They were interpolated to 4×4×4 wavevectors. The long-ranged forces of the Born charges are left out in this cell, where the filled and empty levels at that k-point, which may be a defect's, lie within 0.5 eV, and the levels there are smeared by 0.05 eV. A mode's diffusivity sums its couplings to the others by the heat flux, and we gave that sum's delta function a Gaussian's standard deviation of 3 meV, which is four spacings of the lower half of the modes. The modes have Bose–Einstein statistics, and the structure is frozen at every temperature. Anharmonicity, the long free paths of sound waves, any electrons' heat and a film's interfaces are left out.", "known_error": "It failed its check, and can read far too low. For 17 films of silicon nitride, silicon and carbon at room temperature, it gave a median 0.7 of the measured value, and 0.4 to 1.0 for eight in ten. It told them apart no better than one constant does. Hydrogenated silicon came out at a third of the measured value, and a bulk diamond-like carbon at under a tenth. Three carbon films read 0.8 to 1.5 at room temperature, and 0.4 to 0.9 at 100 K.", "cautions": ["Some of these results are doubtful; see the notes after them."], "at_300_k_w_per_m_k": 2.31, "along_x_y_and_z_at_300_k_w_per_m_k": [2.02, 2.58, 2.33], "by_temperature_w_per_m_k": {"100 K": 0.481, "150 K": 0.956, "200 K": 1.45, "250 K": 1.91, "300 K": 2.31, "400 K": 2.92, "500 K": 3.33, "600 K": 3.6}, "notes_on_the_results": {"cautions": ["In this cell, halving or doubling the Gaussian changes the value at 300 K by 19%.", "In this cell, halving or doubling the Gaussian changes the value at 100 K by 54%."]}}, "notes_on_the_results": {"remarks": ["2 of the 6 melts ended with crystallites or stacked layers, and are left out."]}, "run_times": ["r²SCAN+rVV10 relaxation, perturbation theory and Allen–Feldman sums in our DFT code (100 atoms): 229 s on 16 vCPUs (AMD EPYC)."]}